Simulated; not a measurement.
{"formula": "C28H24N8O10Zn", "space_group": "P-1", "property": "orbital make-up of the electronic states", "method": {"name": "r²SCAN+rVV10, with Löwdin's projections of the states", "program": "our DFT code", "known_error": "In our tests on 61 crystals, our DFT code and VASP agreed within 0.05 eV on a centre and 1 point on a share nine times in ten, but another choice of orbitals often changes a share by 10 to 60% of itself, and typically moves a centre by 0.1 eV, or by 0.3 for an early metal's d and 0.7 for a metal's p."}, "notes": ["Our DFT code projects the states on free atoms' orbitals, made orthogonal by Löwdin's method, and our own script averages over energy, so counts and shares are approximate.", "A shell's centre is the mean energy of the middle 80% of its filled states, over all its element's atoms, and its marks are the means around their 10% and 90% points. Its count includes its share of the bonds, so a formally empty shell has one too.", "In our tests against measurement (in arXiv:1505.05245 and arXiv:2007.11150), r²SCAN put the d states of Zn and Cd 1.6 to 3.2 eV too high.", "Energies are from the valence-band top, and states are counted down to −12 eV, or −17 for Zn 3d. A shell may have gaps between its marks, so its centre is a mean and needn't be a level. Weight in a distant band can pull a mark far out, and the centre too.", "The shares of the highest filled and the lowest empty state are means over any states that are degenerate with them. Those within 0.3 eV can differ, since a flatter band nearby can outweigh that state.", "The rest of the states lies in shells that aren't named, such as most elements' outer s, or in no orbital, as between the atoms. Most metals' empty p shells aren't projected on, so their neighbours' counts and shares take in part of that weight.", "The remaining notes are on the crystal's structure and ground state.", "In a crystal of molecules, the gap in r²SCAN+rVV10 was typically 35 to 45% narrower than by G₀W₀ in our tests."], "caution": "Some of these results are doubtful; see the notes after them.", "values": {"filled_shells": {"Zn 3d": {"electrons_per_atom": 10.0, "centre_eV": -4.5, "lower_mark_eV": -5.6, "upper_mark_eV": -2.3}, "C 2p": {"electrons_per_atom": 2.6, "centre_eV": -5.43, "lower_mark_eV": -10.2, "upper_mark_eV": -1.2}, "O 2p": {"electrons_per_atom": 4.8, "centre_eV": -4.11, "lower_mark_eV": -8.6, "upper_mark_eV": -1.5}, "N 2p": {"electrons_per_atom": 3.7, "centre_eV": -5.51, "lower_mark_eV": -10.6, "upper_mark_eV": -1.8}, "H 1s": {"electrons_per_atom": 0.6, "centre_eV": -7.33, "lower_mark_eV": -10.7, "upper_mark_eV": -4.2}}, "shares_within_0.3_eV_of_the_valence_band_top_percent": {"C 2p": 82, "N 2p": 16, "O 2p": 1, "the rest": 1}, "shares_within_0.3_eV_of_the_conduction_band_bottom_percent": {"C 2p": 80, "O 2p": 16, "N 2p": 1, "the rest": 3}, "shares_of_the_highest_filled_state_percent": {"C 2p": 83, "N 2p": 16, "O 2p": 1, "the rest": 1}, "shares_of_the_lowest_empty_state_percent": {"C 2p": 79, "O 2p": 18, "the rest": 3}}, "structure": {"cell": {"a": 8.053, "b": 9.716, "c": 10.215, "alpha": 63.43, "beta": 65.44, "gamma": 83.8}, "sites": [["Zn", "1a", 0, 0, 0], ["C", "2i", 0.0244, 0.3099, 0.4852], ["C", "2i", 0.0381, 0.5476, 0.5225], ["C", "2i", 0.056, 0.7771, 0.5528], ["C", "2i", 0.1004, 0.6468, 0.0173], ["C", "2i", 0.1755, 0.4972, 0.5777], ["C", "2i", 0.1999, 0.7296, 0.6015], ["C", "2i", 0.222, 0.5501, 0.0663], ["C", "2i", 0.2245, 0.7557, 0.102], ["C", "2i", 0.2319, 0.0855, 0.1595], ["C", "2i", 0.2568, 0.5813, 0.6198], ["C", "2i", 0.2601, 0.8728, 0.1386], ["C", "2i", 0.2749, 0.8497, 0.6236], ["C", "2i", 0.3677, 0.0153, 0.2074], ["C", "2i", 0.3927, 0.4953, 0.6877], ["O", "2i", 0.1995, 0.9694, 0.6092], ["O", "2i", 0.2424, 0.0883, 0.7831], ["O", "2i", 0.3945, 0.3538, 0.7256], ["O", "2i", 0.4202, 0.8285, 0.6539], ["O", "2i", 0.4996, 0.5655, 0.7063], ["N", "2i", 0.1027, 0.7747, 0.04], ["N", "2i", 0.1659, -0.0038, 0.1165], ["N", "2i", 0.3003, 0.6211, 0.1194], ["N", "2i", 0.3839, 0.8808, 0.1924], ["H", "2i", 0.0141, 0.6327, 0.9661], ["H", "2i", 0.0081, 0.888, 0.5423], ["H", "2i", 0.1344, 0.2633, 0.5219], ["H", "2i", 0.1756, 0.1917, 0.1574], ["H", "2i", 0.2245, 0.3865, 0.5894], ["H", "2i", 0.2417, 0.0627, 0.7001], ["H", "2i", 0.2615, 0.4406, 0.0666], ["H", "2i", 0.2824, 0.1967, 0.7402], ["H", "2i", 0.384, 0.569, 0.1785], ["H", "2i", 0.4521, 0.0481, 0.2496], ["H", "2i", 0.4699, 0.7971, 0.2206], ["H", "2i", 0.461, 0.7179, 0.6732]], "relaxed_in": "r²SCAN+rVV10", "starting_structure": "a measured one from the Crystallography Open Database"}, "ground_state": {"method": "r²SCAN+rVV10", "program": "our DFT code", "energy_above_hull_meV_per_atom": 178, "magnetic_order": "none"}, "notes_on_the_results": {"notes": ["What a shell has below the lowest energy that is counted, as in the 2s bands of N, O and F, is left out, so its count can be short. That limit may run through a band here, so the marks and centres of C 2p, N 2p and H 1s may depend on it.", "The remaining notes are on the crystal's structure and ground state.", "Its volume ends 8% smaller than in the measured structure from which it began. The calculation leaves out thermal and zero-point expansion."]}, "run_times": {"this_property": ["Our DFT code, r²SCAN+rVV10 single point with density of states (71 atoms, 36 k-points, 392-point k-mesh for the density of states): 8.7 min on 16 vCPUs (Intel Xeon)."]}}